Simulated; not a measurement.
{"formula": "LiBiAs2O7", "space_group": "C2", "property": "refractive index and optical absorption", "method": {"name": "r²SCAN by independent particles, moved to HSE06's gap, without excitons, local fields, phonons or spin–orbit coupling", "program": "dft", "known_error": "In our tests on 54 crystals with direct gaps over 1.2 eV, it missed the refractive index measured below the gap by 3% on average, while Abbe numbers were about a quarter too high, and absorption near the edge was often only half the measured."}, "notes": ["If p, d or f levels of Bi form a band edge, spin–orbit coupling mixes them, which can brighten a weak or forbidden transition, though not one that parity forbids.", "The onsets share the error of HSE06's gap. In our tests on 56 compounds of Tl, Pb or Bi, HSE06 without spin–orbit coupling missed the measured gap by 0.5 eV on average, and was usually too wide.", "Coordinates of k are in the reciprocal axes of the conventional cell.", "The remaining notes are on the crystal's structure and ground state.", "With spin–orbit coupling a gap in r²SCAN is usually too narrow, so it needn't be nearer the real one than the gap without."], "caution": "Some of these results are doubtful; see the notes after them.", "structure": {"cell": {"a": 6.845, "b": 8.982, "c": 4.835, "beta": 99}, "sites": [["Li", "2a", 0, 0, 0], ["Bi", "2a", 0, 0.611, 0], ["As", "4c", 0.2326, 0.3191, 0.4157], ["O", "2b", 0, 0.3705, 0.5], ["O", "4c", 0.1212, 0.8072, 0.2721], ["O", "4c", 0.2206, 0.1614, 0.2292], ["O", "4c", 0.2254, 0.9703, 0.7669]], "relaxed_in": "r²SCAN", "starting_structure": "a calculated one from the Alexandria database"}, "values": {"refractive_index_at_long_wavelengths": 1.92, "electronic_permittivity": 3.67, "refractive_index_at_589_nm": 1.96, "refractive_index_at_589_nm_by_polarisation": {"at 13° from c": 1.94, "along b": 1.96, "at 22° from a": 1.98}, "birefringence_at_long_wavelengths": 0.04, "birefringence_at_589_nm": 0.043, "abbe_number": 29, "onset_of_direct_absorption_at_1_per_μm_eV": 4.58, "onset_above_band_gap_eV": 0.14, "onset_of_direct_absorption_at_10_per_μm_eV": 4.89, "direct_absorption_at_589_nm_per_μm": 0, "efficiency_of_an_ideal_solar_cell_0.5_μm_thick_by_direct_absorption_percent": 0.0}, "ground_state": {"method": "r²SCAN", "program": "dft", "energy_above_hull_meV_per_atom": 44, "magnetic_order": "none"}, "notes_on_the_results": {"notes": ["Every transition is moved up by 0.83 eV, which makes the least direct gap 4.54 eV, as in HSE06. The band gap in HSE06 is 4.44 eV, and without phonons nothing is absorbed between the two.", "The transition across r²SCAN's least direct gap, at the zone-boundary point k = (0, 0, 0.5), is weak: its Kane energy 2|p|²/m is 0.95 eV, as a mean over polarisations. The first transition at that point whose mean Kane energy is 1 eV or more lies 1.23 eV higher.", "The polarisations' onsets lie close together: their spread, from where one reaches 1 per μm to where all do, is 0.07 eV.", "Up to 12 eV, the mean ε₂, smoothed by 0.1 eV, has peaks of 3.7 at 6.1 eV, 4.8 at 7.3 eV and 3.2 at 10.8 eV.", "Spin–orbit coupling, which is left out, narrows the least direct gap by 0.50 eV, and may move the onsets by as much.", "The remaining notes are on the crystal's structure and ground state.", "Without spin–orbit coupling, a wide gap in r²SCAN of an oxide of Bi is typically within about 10% of the measured edge of absorption."]}, "run_times": {"this_property": ["HSE06 single point with band energies (11 atoms, 36 k-points, bands at 6 k-points): 25 s on 16 vCPUs (Intel Xeon).", "r²SCAN single point with independent-particle optics (11 atoms, 120 k-points, 60-point k-mesh for the optics, 78 bands, k·p interpolation between the k-points): 67 s on 4 vCPUs (Intel Xeon).", "r²SCAN single point with independent-particle optics (11 atoms, 120 k-points, 1 k-point for the optics, 20 empty bands): 32 s on 4 vCPUs (Intel Xeon).", "Together these used 13 vCPU-minutes."]}}